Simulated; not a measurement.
{"step": "MoCp(CO)2(NO)* → MoCp(CO)2* + NO*", "covered_by": "H*, 20 in the cell, or 11.4 a nm²", "abbreviations": {"Cp": "cyclopentadienyl, C5H5"}, "face": "Mo(110)", "about": "Part of a network of reactions for the thermal atomic layer deposition of Mo on itself. The slab was cut from the crystal at rev-vdW-DF2's lattice (a = 3.149 Å), and is 6.7 Å thick, with its lowest 50% of atoms held. In rev-vdW-DF2's tests of this slab with Cl, CO and an adatom, a finer k-mesh than the energies' moved an energy of adsorption by up to 0.03 eV (1.5%), a wider cell (where the site was the same) by 0.02 eV (0.8%), and more held layers by 0.02 eV (0.9%), where the percentages are of those energies' mean size. ", "method": "Plane-wave PAW DFT in our DFT code. rev-vdW-DF2 made the structures and vibrations, from starts that learned potentials proposed, and r²SCAN+rVV10, optB88-vdW and RPBE are single points on those structures. optB88-vdW is close kin to rev-vdW-DF2, so their agreement shows little. RPBE has no dispersion, so it binds large fragments too weakly, to the slab and to each other. A star marks what is adsorbed. Energies are electronic, with no zero-point energy unless they say so. PET-MAD ran with D3 dispersion. The slab is Mo100, with its lowest 50 atoms held, in a cell of 1.75 nm² by 25 Å, with a dipole correction. Its k-mesh is 2×2 shifted for structures and 3×3 for energies, which are extrapolated from a Gaussian smearing of 0.2 eV. Each energy had a search for lower electronic states. rev-vdW-DF2's also tested for a magnet, and the other methods have spin only where it found one. In a bond or a structure the slab's atoms are marked (s) and the layer's (l), and z is from the slab's highest atom under the layer alone. Atoms count as bonded within 1.22 times the sum of their covalent radii plus 0.1 Å, and hollows of different stacking aren't told apart. Wavenumbers are with the slab held still, so by the reduced mass the stretch of a bond to one of its atoms is too low, by up to about half where that atom is much the lighter. The layer is held still too, so the stretch of a heavy atom's bond to one of its light atoms can be several times too low. The layer's copies are spectators, and whatever the equation names is added to them. Every structure has that same count, which stay whole on the slab but are arranged anew, and its energy is taken against the layer alone, as its own search arranged it, which needn't be the lowest way. What is added can squeeze the spectators into the rest of a small cell, which can cost more than on a wide face at this coverage. Only a metal atom that is added, bare or in a complex, may bond to spectators, and not if one of its ligands is their like. Any other bond to one counts as another species, and so as another step. Whether such a layer would form, or last at a process's temperature, isn't tested here. Each reactant and product is at its lowest found, in a cell of its own with the whole layer. But MoCp(CO)2(NO)* was sought by landing the free molecule, so a lower form may lie behind a barrier. A path may pass through such a form, and the values still count from the given one.", "the_layer_alone_in_rev-vdW-DF2": {"copies_by_their_bonds": {"H to 3 Mo": 20}}, "search": "The learned potential PET-MAD began 18 scans and 40 guesses with the bonds half made, tried tops in 64 further arrangements of the spectators, and refined the lowest. DFT tried 2 of its lowest paths, and a lower one may exist. Moves between sites, of the spectators too, are taken to be faster than the step.", "known_errors": ["Against 15 barriers of small molecules on Ru, Rh, Ir and NiAl, derived from measurements (three are those of functionals that match molecular beams, one of them RPBE), the mean absolute error was 0.41 eV (46% of the mean size) in rev-vdW-DF2, 0.50 (55%) in r²SCAN+rVV10, 0.35 (39%) in optB88-vdW and 0.16 (18%) in RPBE. On average rev-vdW-DF2 put the 7 from the gas 0.56 eV (77%) too low, the 5 splittings on the surface 0.29 eV (31%) too low and the 3 recombinations 0.28 eV (22%) too high. In rev-vdW-DF2, 29 differences between them of over 0.2 eV (0.87 on average) were 58% off, and 86% had the right sign. So rev-vdW-DF2 missed our pass mark (0.2 eV and 25%, with differences under 50% off and 85% right in sign). RPBE met it. Trends between faces are barely tested. No measured case had a halogen, a precursor or a large ligand, or was on Mo or a silicide.", "In all 26 whole reactions that were checked against tabulated enthalpies (of metal halides, carbonyls and RuO₄), all four methods put the way from the gaseous precursor to the film too far uphill, by a mean 1.6 to 1.9 eV a molecule (47% to 57% of the mean size). Their spread doesn't show this error, and how it's shared among the steps is unknown.", "That check is of clean faces. Among spectators only two values were checked, water's binding among O on Ru and CO's barrier to burning among O on Rh (with 0.44 of a layer, against the measured 0.5), and the mean absolute error was 0.18 eV (20% of the mean size) in rev-vdW-DF2, 0.33 (37%) in r²SCAN+rVV10, 0.18 (21%) in optB88-vdW and 0.27 (30%) in RPBE. These are too few for a pass.", "A lower arrangement may exist. A fragment that is no step's reactant has seldom had such a start.", "Of 161 random states and tops on covered faces, a search twice as long from another seed found one lower by over 0.1 eV for 29 (18%), by 1.12 eV at most, and only a higher one for 25. It found one for 1 of the 2 that had none.", "In 14 random cases with no spin in the narrower cells, VASP's r²SCAN+rVV10 gave the saddles' heights over their two ends within 0.008 eV of this program's on average (1.0% of their mean size), and 0.04 eV at worst."], "outcome": "On the lowest proposed path DFT couldn't converge this step's saddle, so the barrier is only an estimate, which may be too high or too low. The top is no stationary point: DFT relaxed it with its reacting coordinates held where PET-MAD's path was highest, and with springs on any other bond within the adsorbate that was about to part. ", "top_above_the_reactants_eV": {"clean": {"rev-vdW-DF2": 0.52, "r²SCAN+rVV10": 0.51, "optB88-vdW": 0.53, "RPBE": 0.55}}, "top_above_the_free_molecule_eV": {"clean": {"rev-vdW-DF2": -5.62, "r²SCAN+rVV10": -6.26, "optB88-vdW": -5.43, "RPBE": -2.95}}, "entrance": "PET-MAD pressed the molecule through the layer onto the slab and lifted it off in several ways, and DFT relaxed only the highest point of the lowest one or two, with the height of its centre held and springs that keep its bonds from stretching far, which can raise it. A point whose layer then moved by over 0.8 Å is passed over, so the easiest way in may be lower. It lay 3.2 Å from the slab, and at -0.35 eV against the free molecule in rev-vdW-DF2. So no clear barrier over the gas was seen, but the potential may hide one further in.", "in_rev-vdW-DF2": {"apart": {"MoCp(CO)2(NO)*": "Mo to 3 Mo; C to 3 Mo (×2); O to 2 Mo (×2); O to 1 Mo; N to 3 Mo"}, "at_the_top": {"bonds_to_the_slab_Å": {"Mo1–Mo(s)": [2.64, 2.82, 3.02, 3.17], "C12–Mo(s)": [2.24, 2.34, 2.38], "O13–Mo(s)": [2.15], "C14–Mo(s)": [2.08, 2.33, 2.36], "O15–Mo(s)": [2.15, 2.33], "N16–Mo(s)": [1.99, 2.1, 2.21], "O17–Mo(s)": [2.05, 2.54]}, "own_bonds_Å": {"Mo1–C2": 2.39, "Mo1–C4": 2.36, "C2–C4": 1.42, "Mo1–C6": 2.33, "C4–C6": 1.42, "Mo1–C8": 2.35, "C6–C8": 1.43, "Mo1–C10": 2.4, "C2–C10": 1.43, "C8–C10": 1.42, "Mo1–C12": 2.03, "C12–O13": 1.28, "Mo1–C14": 2.05, "C14–O15": 1.35, "N16–O17": 1.45}, "bader_charge_e": -2.74, "bader_charges_e": {"Mo1": 1.11, "C2": -0.12, "C4": -0.1, "C6": -0.12, "C8": -0.12, "C10": -0.12, "C12": 0.02, "O13": -1.09, "C14": -0.19, "O15": -1.07, "N16": -0.7, "O17": -0.67}, "work_function_eV": {"the_layer_alone": 4.84, "with_it": 4.48}, "wavenumbers_cm-1": "36i 52 71 98 123 147 161 174 254 269 277 290 321 335 342 352 364 384 435 445 463 499 545 559 583 591 719 796 821 822 823 835 903 915 999 1003 1048 1052 1084 1114 1247 1299 1347 1353 1415 1420 3134 3139 3150 3152 3163", "to_the_nearest_spectators_Å": ["O13–H(l) 2.44", "O13–H(l) 2.64", "O15–H(l) 2.64"], "structure_Å": "Mo1 0.00 0.00 2.12; C2 0.00 -1.20 4.19; H3 0.22 -2.26 4.22; C4 0.94 -0.14 4.28; H5 2.02 -0.25 4.39; C6 0.24 1.09 4.17; H7 0.68 2.08 4.16; C8 -1.15 0.79 4.02; H9 -1.95 1.52 3.90; C10 -1.30 -0.63 4.03; H11 -2.23 -1.18 3.92; C12 1.96 0.16 1.64; O13 3.05 0.59 2.17; C14 -0.70 1.79 1.40; O15 -1.10 3.02 1.76; N16 -2.36 -2.71 1.24; O17 -1.02 -2.61 1.78; Mo(s) -0.91 -1.61 -0.01; Mo(s) -1.83 0.89 -0.11; Mo(s) 1.81 -1.51 0.01; Mo(s) 0.90 1.05 -0.12; Mo(s) 3.60 0.98 0.13; Mo(s) 0.09 3.56 0.05; Mo(s) -2.64 3.56 0.10; Mo(s) -2.68 -4.20 -0.04; Mo(s) -3.65 -1.57 0.05; Mo(s) 0.05 -4.12 0.05; H(l) 5.08 0.02 0.96; H(l) 4.10 2.73 1.03; H(l) -2.28 5.30 1.09"}}, "doubts": ["Some of these results are doubtful; see the notes after them."], "notes_on_the_results": {"doubts": ["In rev-vdW-DF2 2 of 4 starts of MoCp(CO)2(NO)* didn't stay as they were. The lowest of those became MoCpN(CO)2* + O*, 3.44 eV below the given state, which may be short-lived.", "In rev-vdW-DF2 2 of 4 starts of MoCp(CO)2(NO)* on the clean face didn't stay as they were. The lowest of those became MoCpN(CO)2* + O*, 3.82 eV below the given state, which may be short-lived.", "On PET-MAD 39 of 112 starts of MoCp(CO)2(NO)* on the clean face broke up, so it may split as it lands. Its state is only the lowest that stayed whole."]}, "run_times": ["a search for a fragment's layers with the learned potential PET-MAD (142 atoms): 2,122 s on 16 vCPUs (AMD EPYC).", "anneals by molecular dynamics, and relaxations with a learned potential, and not DFT (120 atoms): 104 s on one shared H100.", "relaxations with a learned potential, and not DFT (120 atoms): 1 s on one shared H100.", "rev-vdW-DF2 relaxation of a slab in our DFT code, 4 runs (120 atoms): 72 to 83 s each on 16 vCPUs (AMD EPYC).", "rev-vdW-DF2 single point on a slab in our DFT code, with a search for lower electronic states, 4 runs (120 to 137 atoms): 46 to 705 s each on 16 vCPUs (AMD EPYC).", "a search for a fragment's poses with the learned potential PET-MAD (117 atoms): 1,291 s on 16 vCPUs (AMD EPYC).", "a search for a step's saddles with the learned potential PET-MAD, 2 runs (117 to 137 atoms): 3,674 to 5,259 s each on 16 vCPUs (AMD EPYC).", "a search for a fragment's poses among spectators with the learned potential PET-MAD (137 atoms): 1,432 s on 16 vCPUs (AMD EPYC).", "rev-vdW-DF2 search for a saddle and its ends in our DFT code, with the learned potential PET-MAD choosing the steps (137 atoms): 4,248 s on 16 vCPUs (Intel Xeon).", "r²SCAN+rVV10 single point on a slab in our DFT code, with a search for lower electronic states, 2 runs (120 to 137 atoms): 276 to 506 s each on 16 vCPUs (AMD EPYC, Intel Xeon).", "optB88-vdW single point on a slab in our DFT code, with a search for lower electronic states, 2 runs (120 to 137 atoms): 72 to 454 s each on 16 vCPUs (AMD EPYC, Intel Xeon).", "RPBE single point on a slab in our DFT code, with a search for lower electronic states, 2 runs (120 to 137 atoms): 81 to 90 s each on 16 vCPUs (AMD EPYC).", "rev-vdW-DF2 force constants of an adsorbate by finite differences in our DFT code, 3 runs (137 atoms): 1,476 to 1,563 s each on 16 vCPUs (AMD EPYC, Intel Xeon)."]}